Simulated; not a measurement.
{"formula": "Tl2Ca3I8", "space_group": "C2/m", "property": "Bader charges", "method": {"name": "r²SCAN+rVV10, with Bader's analysis of the density", "program": "our DFT code", "known_error": "In our tests on over 100 crystals, our DFT code's and VASP's mean charges of an element differed by 0.01 e in the median, and by about 0.3 e at most, in perchlorates, where our DFT code's match a calculation with all the electrons."}, "notes": ["A Bader charge is not an oxidation state: in a salt it's usually smaller, and in an alloy it also counts how the atoms share the space.", "Our own script averages the atoms' charges, and gives any maximum of the density on a bond between two like atoms of a non-metal or metalloid to those atoms.", "The values leave out spin–orbit coupling.", "The remaining notes are on the crystal's structure and ground state.", "Without spin–orbit coupling, the gap in r²SCAN+rVV10 of a halide of Tl or Pb is typically about 10% too narrow.", "With spin–orbit coupling a gap in r²SCAN+rVV10 is usually too narrow, so it needn't be nearer the real one than the gap without."], "values": {"mean_charges_e": {"Tl": 0.64, "Ca": 1.52, "I": -0.73}, "mean_basin_volumes_Å3": {"Tl": 34.1, "Ca": 14.6, "I": 53.3}}, "structure": {"cell": {"a": 16.943, "b": 8.984, "c": 7.851, "beta": 107.62}, "sites": [["Tl", "4i", 0.2583, 0, 0.8357], ["Ca", "2a", 0, 0, 0], ["Ca", "4h", 0, 0.2586, 0.5], ["I", "4i", 0.1083, 0, 0.4037], ["I", "4i", 0.3822, 0, 0.56], ["I", "8j", 0.1082, 0.2433, 0.9009]], "relaxed_in": "r²SCAN+rVV10", "starting_structure": "a calculated one from the Alexandria database"}, "ground_state": {"method": "r²SCAN+rVV10", "program": "our DFT code", "energy_above_hull_meV_per_atom": 42, "magnetic_order": "none"}, "notes_on_the_results": {"notes": ["The basins leave out 5% of the cell, where the density is under 0.001 electrons per bohr³."]}, "run_times": {"this_property": ["Our DFT code, r²SCAN+rVV10 single point with Bader charges (13 atoms, 75 k-points): 20 s on 16 vCPUs (Intel Xeon)."]}}